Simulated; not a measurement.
{"formula": "BaPuS3", "space_group": "Pnma", "property": "band gap", "method": {"name": "HSE06, without phonons or spin–orbit coupling", "program": "dft", "known_error": "We have no test on such magnets, and in our tests on four magnetic dioxides of actinides HSE06 missed the measured gap by 0.3 eV on average."}, "notes": ["The least direct gap is taken within one spin.", "Spin–orbit coupling, which is left out, splits a partly filled f shell, and may change this gap markedly.", "Coordinates of k are in the reciprocal axes of the conventional cell.", "The remaining notes are on the crystal's structure and ground state.", "A partly filled 5f shell has several states in r²SCAN, and a calculation can end in one that is up to 0.1 eV per atom above the lowest, with another gap and another ranking of the magnetic orders.", "r²SCAN puts the filled 5f levels of plutonium too high and the empty ones too low, so the real gap may be much wider than r²SCAN's.", "r²SCAN+rVV10 can choose the wrong magnetic order, or give one to a crystal that really has none."], "caution": "The crystal's structure or ground state is in some doubt; see the notes after the results.", "values": {"band_gap_eV": 1.62, "gap_type": "indirect, but nearly direct", "valence_top_at": "zone-boundary point k = (0, 0.5, 0)", "conduction_bottom_at": "Γ", "least_direct_gap_eV": 1.63, "least_direct_gap_at": "Γ", "band_gap_with_spin_orbit_eV": null}, "structure": {"cell": {"a": 7.494, "b": 10.299, "c": 7.119}, "sites": [["Ba", "4c", 0.0629, 0.25, 0.4827], ["Pu", "4a", 0, 0, 0], ["S", "4c", 0.476, 0.25, 0.5851], ["S", "8d", 0.2013, 0.5435, 0.699]], "relaxed_in": "r²SCAN+rVV10", "starting_structure": "a calculated one from the Alexandria database"}, "ground_state": {"method": "r²SCAN+rVV10", "program": "dft", "energy_above_hull_meV_per_atom": 0, "band_gap_eV": 0.51, "band_gap_with_spin_orbit_eV": 0.45, "magnetic_order": "ferromagnetic"}, "notes_on_the_results": {"notes": ["Both edges belong to the majority spin.", "HSE06 with spin–orbit coupling isn't set up here for magnets. The change that the coupling makes in r²SCAN+rVV10 would leave a gap of 1.56 eV, but what it does to this partly filled shell there needn't hold in HSE06.", "The remaining notes are on the crystal's structure and ground state.", "The ground state's moments on plutonium are the spins alone, without the orbital moments that spin–orbit coupling brings. The real moments on plutonium, and their order, may be quite different, or they may vanish.", "A run with spin–orbit coupling can settle in several states, so it was started both afresh and from the saved density of a run without the coupling. The two ended 3 meV per Pu atom apart, which is too close to rank. The values with the coupling are those of the start from the density, and the fresh start had a gap of 0.61 eV. These starts can't rule out a still lower state. Each run that read the density was on the DFT code, and its time includes a repeat of the run that saved it."]}, "run_times": {"this_property": ["HSE06 single point with band energies (20 atoms, 18 k-points, bands at 8 k-points, spin-polarised): 12 min on 16 vCPUs (AMD EPYC).", "HSE06 single point with band energies (20 atoms, 18 k-points, bands at 8 k-points, spin-polarised): 19 min on 32 vCPUs (Intel Xeon).", "PBEsol+U single point, 3 runs (20 atoms, 4 k-points, spin-polarised): 31 s to 2.6 min each on 4 vCPUs (Intel Xeon), summing to 5.4 min.", "PBEsol+U search for the lowest filling of the orbitals (20 atoms, 4 k-points, spin-polarised, light settings): 6.2 min on 4 vCPUs (Intel Xeon).", "Together these used 14 vCPU-hours."]}}